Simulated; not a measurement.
{"formula": "VCr2Fe", "space_group": "F-43m", "property": "relaxed structure and formation energy", "method": {"name": "r²SCAN", "program": "dft", "known_error": "On magnetic metals in our tests, it missed measured formation enthalpies by 0.08 eV per atom and volumes by 2% on average. Its competing phases and elements may have used any of our builds. Put on one zero, their energies agreed within 0.13 meV per atom in nine of ten, but about one magnetic run in fifty ended in another state."}, "notes": ["A learned potential took the relaxation's first steps, and DFT finished it. No distortion of lower symmetry was looked for, except any that an order of spins or orbitals brings, so the crystal may be unstable against one.", "The hull is built from a list of measured and predicted phases of these elements, in the same method. Most of those were relaxed by a learned potential and then loosely by DFT, which in a few left the potential's cell as it was.", "In our tests the cohesive energies of 22 transition metals missed by 0.4 eV per atom on average, and a compound carries its elements' errors in proportion.", "The states at the Fermi level are averaged over about 0.1 eV.", "A label such as Cr1 counts that element's sites, in the structure's order.", "The formation energy is relative to bcc V, antiferromagnetic bcc Cr and ferromagnetic bcc Fe.", "Our list of phases has no other structure of this formula, so none was compared.", "r²SCAN puts the magnetic metals Cr, Fe and Co too low in energy beside many of their compounds, so one that has been made can seem unstable, most of all where that element is among its competing phases. In our tests, the formation energies of CoSb, Co₂P, Zr₂Co, HfCo₂, FeGe, FeSi and Cr₃Si lay about 0.1 to 0.2 eV per atom above measured ones, but those of Pt's alloys with Cr or Fe (CrPt₃, FePt, FePt₃ and Fe₃Pt) lay about as far below.", "r²SCAN can give a metal moments that are too large, or that the real one lacks, and can choose the wrong order."], "values": {"formation_energy_eV_per_atom": 0.063, "energy_above_hull_meV_per_atom": 118, "cohesive_energy_eV_per_atom": 4.01, "band_gap_eV": 0.0, "states_at_fermi_level_per_eV_per_atom": 0.45, "unenhanced_sommerfeld_coefficient_mJ_per_K2_per_mol_of_atoms": 1.06, "density_g_per_cm3": 6.74, "volume_Å3_per_atom": 12.98, "magnetic_order": "ferrimagnetic", "kind_of_order_is_decided_in_this_method": true, "net_moment_μB_per_formula_unit": 0.89, "dimensions_of_bonding": 3, "is_polar": false, "nearest_neighbours_Å": {"Cr–Cr": 2.56, "Cr–Fe": 2.56, "V–Cr": 2.56}, "neighbours": {"V": "10 Cr (4 at 2.56 and 6 at 2.96 Å) and 4 Fe at 2.56 Å", "Cr1": "4 Cr at 2.56 Å, 4 Fe at 2.56 Å and 6 V at 2.96 Å", "Cr2": "4 V at 2.56 Å, 4 Cr at 2.56 Å and 6 Fe at 2.96 Å", "Fe": "10 Cr (4 at 2.56 and 6 at 2.96 Å) and 4 V at 2.56 Å"}, "lowest_mixture_of_other_formulas": [{"formula": "Cr", "share_of_atoms": 0.5}, {"formula": "VFe2", "space_group": "I4/mmm", "share_of_atoms": 0.3, "formation_energy_eV_per_atom": -0.127, "structure_is_by_analogy": true}, {"formula": "V3Fe", "space_group": "P4/mmm", "share_of_atoms": 0.2, "formation_energy_eV_per_atom": -0.085, "structure_is_by_analogy": true}], "energy_above_that_mixture_meV_per_atom": 118}, "structure": {"cell": {"a": 5.921}, "sites": [["V", "4a", 0, 0, 0], ["Cr", "4b", 0.5, 0.5, 0.5], ["Cr", "4c", 0.25, 0.25, 0.25], ["Fe", "4d", 0.75, 0.75, 0.75]], "relaxed_in": "r²SCAN", "before_relaxation": {"source": "a calculated one from the Open Quantum Materials Database", "space_group": "F-43m", "cell": {"a": 5.688}, "sites": [["V", "4a", 0, 0, 0], ["Cr", "4b", 0.5, 0.5, 0.5], ["Cr", "4c", 0.25, 0.25, 0.25], ["Fe", "4d", 0.75, 0.75, 0.75]]}}, "run_times": {"relaxation_and_ground_state": ["The learned potential PET-OMat, first guess at the structure, which DFT may not use (4 atoms): 11 s on 4 vCPUs (AMD EPYC).", "r²SCAN single point (4 atoms, 6×6×6 k-mesh, spin-polarised): 10 s on 4 vCPUs (AMD EPYC).", "r²SCAN relaxation (4 atoms, 9×9×9 k-mesh, spin-polarised, 6 steps): 11 s on 4 vCPUs (Intel Xeon).", "r²SCAN relaxation, 2 runs (spin-polarised): 18 s (4 atoms, 16×16×16 k-mesh, 6 steps) and 26 s (8 atoms, 392 k-points, 14 steps) on 16 vCPUs (Intel Xeon).", "r²SCAN single point, 22 runs: from 4 s (4 atoms, 1,024 k-points, light settings) to 71 s (8 atoms, 512 k-points, spin-polarised, light settings) on 4 vCPUs, summing to 9.8 min.", "r²SCAN single point with band energies (4 atoms, 16×16×16 k-mesh, bands at 145 k-points, spin-polarised): 16 s on 4 vCPUs (AMD EPYC).", "Together these used 54 vCPU-minutes."]}}